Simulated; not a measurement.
{"formula": "RbHgPdBr5", "space_group": "C2/c", "property": "Bader charges", "method": {"name": "r²SCAN+rVV10, with Bader's analysis of the density", "program": "our DFT code", "known_error": "In our tests on over 100 crystals, our DFT code's and VASP's mean charges of an element differed by 0.01 e in the median, and by about 0.3 e at most, in perchlorates, where our DFT code's match a calculation with all the electrons."}, "notes": ["Sites are numbered by element in the order of the structure's list, and are given only where an element's atoms differ by 0.05 e or more.", "A Bader charge is not an oxidation state: in a salt it's usually smaller, and in an alloy it also counts how the atoms share the space.", "Our own script averages the atoms' charges, and gives any maximum of the density on a bond between two like atoms of a non-metal or metalloid to those atoms.", "The values leave out spin–orbit coupling."], "caution": "The crystal's structure or ground state is in some doubt; see the notes after the results.", "values": {"mean_charges_e": {"Rb": 0.86, "Hg": 0.66, "Pd": 0.52, "Br": -0.41}, "charges_of_unlike_sites_e": {"Br1": -0.29, "Br2": -0.38, "Br3": -0.49}, "mean_basin_volumes_Å3": {"Rb": 28.8, "Hg": 26.4, "Pd": 19.0, "Br": 36.7}}, "structure": {"cell": {"a": 9.902, "b": 12.095, "c": 8.958, "beta": 104.17}, "sites": [["Rb", "4e", 0, 0.3677, 0.25], ["Hg", "4e", 0, 0.6889, 0.25], ["Pd", "4a", 0, 0, 0], ["Br", "4e", 0, 0.0831, 0.25], ["Br", "8f", 0.1376, 0.1633, 0.6083], ["Br", "8f", 0.1768, 0.4074, 0.9669]], "relaxed_in": "r²SCAN+rVV10", "starting_structure": "a calculated one from the Alexandria database"}, "ground_state": {"method": "r²SCAN+rVV10", "program": "our DFT code", "energy_above_hull_meV_per_atom": 73, "magnetic_order": "none"}, "notes_on_the_results": {"notes": ["The remaining notes are on the crystal's structure and ground state.", "In our tests on compounds of Rh, Ir, Pd, Pt or Au with oxygen or a halogen, so narrow a gap in r²SCAN+rVV10 was typically 45 to 65% narrower than HSE06's, which may itself be too wide."]}, "run_times": {"this_property": ["Our DFT code, r²SCAN+rVV10 single point with Bader charges (16 atoms, 84 k-points): 18 s on 16 vCPUs (AMD EPYC)."]}}